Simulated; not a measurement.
{"material": "amorphous Si₂₄Ag₂₀S₅₆", "nominal_atomic_percent": {"Ag": 20.0, "S": 56.0, "Si": 24.0}, "how_its_cells_were_made": "The learned potential PET-MAD-S 1.6 cooled 6 melts of about 100 atoms (starting temperature 1700 to 2000 K) at 18 to 22 K/ps, under 1 GPa and with its pressure corrected to DFT's, to 45% of their starting temperature, and then to 300 K in a few ps. VASP, in r²SCAN+rVV10 without spin, then relaxed each glass's atoms and volume at 0 K. The melts were cooled under a load, which was chosen to bring six trial glasses near their measured densities. So fast a quench leaves more disorder than a real glass has, and the composition may really crystallise or unmix.", "cells": 6, "density": {"method": "The volume that VASP's r²SCAN+rVV10 gave after the learned potential's quench.", "known_error": "It was about 4% under the measured density in 32 chalcogenide glasses and films.", "g_per_cm3": 3.47}, "thermal_conductivity": {"method": "Calculated by the harmonic theory of Allen and Feldman, in r²SCAN+rVV10 without spin, by our plane-wave PAW DFT code. That relaxed each cell's atoms again at its volume, to 0.003 eV/Å, and found its force constants by perturbation theory, at 420 eV and Γ. They were interpolated to 4×4×4 wavevectors, with the long-ranged forces of the Born charges. A mode's diffusivity sums its couplings to the others by the heat flux, and we gave that sum's delta function a Gaussian's standard deviation of 0.66 to 0.68 meV, which is four spacings of the lower half of the modes. The modes have Bose–Einstein statistics, and the structure is frozen at every temperature. Anharmonicity, the long free paths of sound waves, any electrons' heat and a film's interfaces are left out.", "known_error": "It usually reads low, and it failed its check on changes. For about 35 chalcogenide glasses and films at room temperature, it gave a median of about 0.75 of the measured value, and 0.6 to 1.15 for eight in ten. Most bulk selenides read about 0.7, as did Ge₂Sb₂Te₅, the best-measured film, while one laboratory's films and two Te-rich glasses mostly read high. It followed the changes among bulk Ge–Ga–Se glasses, but among like tellurides it did worse than assuming none. Other temperatures are unchecked, and many such glasses soften or crystallise below 600 K.", "numerical_tests": "In tests on about ten chalcogenide cells, another k-point moved the value at 300 K by up to 4%, and the recommended 500 eV by about 1% at most. Leaving out the Born charges' forces lowered it by 2 to 6%. VASP's force constants, with our own sum, gave 7% more in one cell. Twice the atoms moved GeSe₂'s by −1 ± 3%.", "at_300_k_w_per_m_k": 0.268, "its_standard_error_over_the_cells": 0.006, "by_cell_at_300_k_w_per_m_k": {"1": 0.266, "2": 0.258, "3": 0.251, "4": 0.265, "5": 0.292, "6": 0.277}, "thermal_diffusivity_at_300_k_mm2_per_s": 0.167, "by_temperature_w_per_m_k": {"100 K": 0.195, "150 K": 0.229, "200 K": 0.248, "250 K": 0.26, "300 K": 0.268, "400 K": 0.277, "500 K": 0.282, "600 K": 0.285}}, "minimum_thermal_conductivity": {"method": "Cahill and Pohl's formula, for comparison, with the speeds of sound from Voigt's averages of VASP's r²SCAN+rVV10 elastic constants. For those a learned potential proposed how the ions follow a strain.", "known_error": "It reads high. For about 35 chalcogenides, the value at 300 K was a median 1.3 times the measured one, and 1.1 to 2.1 for eight in ten. Such cells' Young's moduli average about 14% under the measured ones, so the speeds are probably a little low.", "longitudinal_and_transverse_speeds_km_per_s": [3.67, 1.89], "at_300_k_w_per_m_k": 0.5, "at_high_temperature_w_per_m_k": 0.53}, "thermodynamics": {"method": "Our harmonic sums over the same r²SCAN+rVV10 modes of our DFT code, at constant volume.", "known_error": "They weren't checked against measurements. They leave out anharmonicity, expansion, the glass transition and the configurational entropy.", "heat_capacity_j_per_g_k": {"100 K": 0.269, "150 K": 0.348, "200 K": 0.401, "250 K": 0.438, "300 K": 0.462, "400 K": 0.492, "500 K": 0.507, "600 K": 0.516}, "vibrational_entropy_at_300_k_j_per_k_and_mole_of_atoms": 31.0, "zero_point_energy_mev_per_atom": 46.2}, "vibrations": {"method": "Our sums over the same harmonic r²SCAN+rVV10 modes and Allen–Feldman diffusivities of our DFT code, with the cells pooled. A participation ratio is 1 where all atoms share a mode's energy equally.", "known_error": "They weren't checked against measurements. In four cells of various glasses, VASP's wavenumbers agreed within about 5 cm⁻¹ (root mean square). So small a cell describes the lowest band poorly, and overstates a localised mode's participation ratio.", "columns": ["per cent of the modes", "their mean diffusivity in mm²/s", "per cent of the conductivity at 300 K", "their mean participation ratio at Γ", "per cent of the infrared intensity at Γ, by the Born charges of every cell"], "by_wavenumber_per_cm": {"0 to 50": [11.9, 0.225, 18.7, 0.13, 0.5], "50 to 100": [14.1, 0.253, 24.5, 0.29, 1.0], "100 to 150": [11.5, 0.247, 19.2, 0.39, 1.0], "150 to 200": [11.8, 0.196, 15.3, 0.4, 1.9], "200 to 250": [10.5, 0.133, 8.9, 0.29, 3.3], "250 to 300": [7.8, 0.07, 3.3, 0.18, 3.1], "300 to 350": [2.5, 0.024, 0.3, 0.11, 1.0], "350 to 400": [5.4, 0.064, 1.9, 0.2, 4.4], "400 to 450": [4.9, 0.042, 1.0, 0.12, 15.2], "450 to 500": [5.3, 0.086, 2.1, 0.15, 24.3], "500 to 550": [7.0, 0.086, 2.5, 0.17, 22.0], "550 to 600": [5.8, 0.087, 1.9, 0.13, 17.6], "600 to 650": [1.5, 0.046, 0.2, 0.06, 3.9], "650 to 700": [0.2, 0.011, 0.0, 0.02, 0.8]}}, "dielectric_response": {"method": "Perturbation theory in r²SCAN+rVV10 by our DFT code, on one shifted k-point, with the ions' part from the harmonic modes at Γ. One soft mode can dominate that part in a cell, so these are medians over every cell.", "known_error": "These weren't checked against measurements, and defect levels in a quenched cell's gap can inflate them. In 99 chalcogenide cells the electronic constant was a median 6% above that of a method in VASP, and the static one 9%.", "electronic_dielectric_constant": 5.61, "static_dielectric_constant": 9.37, "mean_born_charges_e": {"Ag": 1.0, "S": -1.51, "Si": 2.69}}, "run_times": ["r²SCAN+rVV10 relaxation, perturbation theory with a field and Allen–Feldman sums in our DFT code, 6 runs (100 atoms): 619 to 784 s each on 16 vCPUs (AMD EPYC)."]}